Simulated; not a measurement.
{"formula": "Ba3SrNi", "space_group": "Cc", "property": "electric field gradients and quadrupole couplings", "method": {"name": "r²SCAN+rVV10", "program": "our DFT code", "known_error": "These runs use our DFT code's usual PAW data, as the ground state did."}, "notes": ["The gradients are for atoms at rest. Vzz is the tensor's principal value of largest size. A coupling is the size of eQVzz/h, for the isotope's tabulated quadrupole moment Q (Stone, IAEA, INDC(NDS)-0833, 2021). A site's number counts its element's sites in the structure's order.", "The gradients are those of the magnetic state, whose order, uneven filling of the orbitals or slight distortion can give a site a gradient or an asymmetry that the structure's symmetry forbids. Where it makes a site's atoms differ, the largest is given. An NQR line leaves out the hyperfine field of that order, which would split it."], "caution": "Some of these results are doubtful; see the notes after them.", "structure": {"cell": {"a": 8.777, "b": 17.623, "c": 7.767, "beta": 124.52}, "sites": [["Ba", "4a", 0, 0.0661, 0], ["Ba", "4a", 0.0105, 0.1937, 0.5314], ["Ba", "4a", 0.4895, 0.1881, 0.4784], ["Sr", "4a", 0.4946, 0.0655, 0.0104], ["Ni", "4a", 0.2466, 0.1838, 0.0056]], "relaxed_in": "r²SCAN+rVV10", "starting_structure": "a calculated one from the Alexandria database"}, "values": {"sites": {"Ba1": {"Vzz_1e21_V_per_m2": 3.51, "asymmetry": 0.95, "Vzz_axis": "at 83° to its shortest bond (to Ni)", "isotope": "137Ba", "quadrupole_coupling_size_MHz": 20.0, "highest_NQR_line_MHz": 11.4}, "Ba2": {"Vzz_1e21_V_per_m2": 3.44, "asymmetry": 0.38, "Vzz_axis": "at 80° to its shortest bond (to Ni)", "isotope": "137Ba", "quadrupole_coupling_size_MHz": 19.6, "highest_NQR_line_MHz": 10.0}, "Ba3": {"Vzz_1e21_V_per_m2": 3.2, "asymmetry": 0.28, "Vzz_axis": "at 85° to its shortest bond (to Ni)", "isotope": "137Ba", "quadrupole_coupling_size_MHz": 18.3, "highest_NQR_line_MHz": 9.25}, "Sr": {"Vzz_1e21_V_per_m2": -3.11, "asymmetry": 0.2, "isotope": "87Sr", "quadrupole_coupling_size_MHz": 22.9, "highest_NQR_line_MHz": 3.81}, "Ni": {"Vzz_1e21_V_per_m2": -1.8, "asymmetry": 0.33, "isotope": "61Ni", "quadrupole_coupling_size_MHz": 7.05, "highest_NQR_line_MHz": 3.59}}}, "ground_state": {"method": "r²SCAN+rVV10", "program": "our DFT code", "energy_above_hull_meV_per_atom": 53, "magnetic_order": "antiferromagnetic"}, "notes_on_the_results": {"notes": ["The gradient at Ni is less sure than the known error says. In our repeats of gradients over 0.3 × 10²¹ V/m² that passed our other checks, our DFT code's and VASP's sizes differed by over a quarter at 17 of 48 sites of Ni, against 4% of the sites of most other elements.", "At Sr and Ni, a coarser mesh of k-points may change the gradient by up to a quarter, or by 0.04 × 10²¹ V/m² where it is small.", "Where the asymmetry is near 1, Vzz's sign and axis say little.", "The remaining notes are on the crystal's structure and ground state.", "Only some starts reach its moments, and DFT often gives such a metal moments that the real one lacks, so this one's may not be real."]}, "run_times": {"this_property": ["Our DFT code, r²SCAN+rVV10 single point with electric field gradients (20 atoms, 192 k-points, spin-polarised): 7.4 min on 16 vCPUs (Intel Xeon).", "Our DFT code, r²SCAN+rVV10 single point with electric field gradients on a coarser k-mesh as a check (20 atoms, 96 k-points, spin-polarised): 8.2 min on 16 vCPUs (Intel Xeon).", "Together these used 4.2 vCPU-hours."]}}